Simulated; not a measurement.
{"formula": "HfSnO4", "space_group": "Cmmm", "property": "point defect", "of": {"defect": "Hf vacancy"}, "method": {"name": "r²SCAN supercell at one k-point, searched from several starting structures in PBEsol, corrected for its size, and set against HSE06's band edges", "program": "VASP 6.6.1, with our DFT code for the band edges and the permittivity, and pydefect 0.10.1 for the correction", "known_error": "This sort of defect wasn't checked systematically, but donors' levels deeper than 0.1 eV were 0.4 eV from measured ones on average, and anion vacancies' 0.6 eV, and localised holes were up to 0.8 eV too deep; formation energies were 0.5 eV off for Schottky and Frenkel pairs, nearly all in halides, and a like calculation of neutral oxygen vacancies was 0.8 eV off."}, "notes": ["Charges from +4 to −4 were calculated, in a supercell of 72 atoms whose images lie 9.6 Å apart. There, at one mean-value k-point, away from Γ, VASP relaxed 77 defect structures with PBEsol, and then, with r²SCAN, the best at each charge that the defect held. A relaxation stops, often at its first step in the second functional, once it is predicted to gain under 4 meV more in the first or 8 meV in the second, and that gain is counted. One that runs out of steps may have up to 50 meV left. The size correction (after Kumagai and Oba) uses a static permittivity of 14.2 to 17.7 by axis.", "At a charge of −2 or above, the vacancy's holes can bond the anions around it in many ways. So further starting structures brought those anions together, or moved one towards the empty site. The most promising new structures, if any, were also relaxed in r²SCAN, and count where it finds them clearly lower. A still lower one isn't ruled out.", "The remaining notes are on the crystal's structure and ground state.", "The gap in r²SCAN is typically 20 to 30% too narrow, by our tests."], "caution": "Some of these results are doubtful; see the notes after them.", "structure": {"cell": {"a": 6.779, "b": 6.831, "c": 3.201}, "sites": [["Hf", "2a", 0, 0, 0], ["Sn", "2c", 0.5, 0, 0.5], ["O", "4h", 0.1957, 0, 0.5], ["O", "4i", 0, 0.3062, 0]], "relaxed_in": "r²SCAN", "starting_structure": "a calculated one, made by putting other elements into a structure from the Materials Project or the Crystallography Open Database and relaxing it with the learned potential PET-OMat"}, "values": {"host_band_gap_eV": 4.12, "stable_charges": null, "transition_levels": [{"charges": "-2/-3", "above_valence_band_eV": null, "below_conduction_band_eV": null}, {"charges": "-3/-4", "above_valence_band_eV": 2.19, "below_conduction_band_eV": 1.92, "kind": "hole localised at the defect"}], "formation_energy_with_fermi_level_at_valence_band_top_eV": {"+3": 6.05, "+1": 7.5, "0": 8.77, "-1": 10.17, "-2": null, "-3": 13.22, "-4": 15.41}, "formation_energy_with_fermi_level_in_mid_gap_eV": 7.05, "growth_for_these_energies": {"favours_the_defect": "most", "chemical_potentials_from_elements_at_0_K_eV": {"Hf": -9.21}, "in_equilibrium_with": ["the phases into which the crystal would decompose, in its place", "O₂ gas at 1000 K and 1 bar", "solid HfO₂ from the Materials Project"]}, "opposite_growth": {"chemical_potentials_from_elements_at_0_K_eV": {"Hf": -5.8}, "in_equilibrium_with": ["the phases into which the crystal would decompose, in its place", "elemental Sn", "solid HfO₂ from the Materials Project", "solid SnO₂ from the Materials Project"], "adds_to_formation_energy_eV": 3.41}, "unpaired_electrons": {"-3": 1, "-4": 0}, "capture_of_a_carrier": {"charge_before": -3, "captures": "electron", "zero_phonon_line_eV": 1.92, "relaxation_energy_eV": 1.05, "mean_phonon_energy_meV": 64, "huang_rhys_factor": 16.4, "classical_barrier_to_nonradiative_capture_eV": 0.18, "emission_peak_if_radiative_eV": 0.88, "emission_width_at_300_K_eV": 0.66}}, "ground_state": {"method": "r²SCAN", "program": "our DFT code", "energy_above_hull_meV_per_atom": 26, "magnetic_order": "none"}, "notes_on_the_results": {"notes": ["Aligned by the mean electrostatic potential, HSE06's valence-band top lies 0.79 eV below r²SCAN's, and its conduction-band bottom 0.29 eV above r²SCAN's, whose gap is 3.04 eV with the supercell's settings. These values leave out spin–orbit coupling, which hardly changes the ground state's gap. Unless it is said below, a deep level stays put while those edges move, so its depth changes by that edge's shift.", "The level (−2/−3) isn't given: a further hole may well be held like the one before it, but this method can't show how deeply. At the level (−3/−4) the hole is localised on a single O (one with 2 Sn neighbours). Its energy is taken from the orbital that it empties, in the distorted cell with that orbital filled, since r²SCAN would spread it out, and moves with the valence-band top from r²SCAN to HSE06.", "At a charge of −4, its 6 nearest O (at first 2.08 Å away) move about 0.2 Å outwards. At a charge of −1, with one unpaired electron and 86% of the atoms' spin on two O, one O atom nearby moves 1.3 Å, and then has 1 O at 1.35 Å. At a charge of 0, with two unpaired electrons and 74% of the atoms' spin on two O, one O atom nearby moves 1.7 Å towards the site, and then has 1 O at 1.28 Å. At a charge of +1, with one unpaired electron and 76% of the atoms' spin on two O, one O atom nearby moves 2.0 Å, into the empty site, and then has 2 O at 1.36 Å. At a charge of +3, with one unpaired electron and 87% of the atoms' spin on two O, one O atom nearby moves 1.8 Å, into the empty site, and then has 2 O at 1.44 to 1.48 Å, while one other O atom moves 1.3 Å, and 5 atoms have between them formed 3 O–O bonds of 1.34 to 1.48 Å. At a charge of −3 the defect has the localised hole. 86% of its orbital is on one O. The O's 2 bonds to Sn, of 1.98 Å, lengthen by 0.13 Å.", "At a charge of +2 it or the atoms near it can rearrange, but the best such structure that was found misses being stable by 0.01 eV where it comes nearest: one O atom nearby moves 2.1 Å, into the empty site, and then has 2 O at 1.36 to 1.46 Å, while one other O atom moves 1.6 Å, and 4 atoms have between them formed 3 O–O bonds of 1.36 to 1.51 Å.", "These energies put the crystal 26 meV per atom above its competing phases of other formulas, which is within the functional's error, so it is taken as level with them, which narrows the chemical potentials' range or fixes them.", "At a charge of −3 the defect can capture an electron from the conduction-band bottom, which frees 1.92 eV. The atoms then move, by 1.9 amu^½ Å in mass-weighted distance, and give 1.05 eV to phonons, so the emission peaks at 0.88 eV. Of that relaxation, 0.34 eV is the correction for the cell's size, mostly for the ions' polarisation beyond it. The motion and its forces are only those within the cell. By the forces that set off that motion, the phonons' mean energy is 64 meV, and so the Huang–Rhys factor is 16. That makes the band 0.61 eV wide at half its height in the cold, and 0.66 eV at 300 K. The two states' parabolas cross 0.18 eV up, which is the classical barrier to capture without light. Any error in HSE06's gap passes into these energies. Stiff modes rule the phonons' mean energy, so the Huang–Rhys factor is a lower bound. In our tests in GaN, this method's emission peaks were 0.15 to 0.9 eV too low.", "These further numbers aren't settled. A state at a charge of −2 isn't counted, since this method can't put a further, loosely held hole on the same footing as the trapped first one. If it is counted, then by r²SCAN's own states, at +4, +3, +2, +1, 0, −1, −2, −3 and −4, without the trapped one, the metastable (−2/−3) lies 1.54 eV above the valence-band top, and (−1/−3) lies 1.71 eV above the valence-band top.", "With the Fermi level at the conduction-band bottom, Sn on Hf's site and a distant vacancy of Sn together cost 0.6 eV less, so there this vacancy may turn into such a pair. By this method a hole also traps itself in the perfect crystal, by 0.29 eV, so no more than the rest of its depth binds it to the defect. Whether a charge more positive than −2 is stable isn't known, since that turns on an energy that this method can't give.", "These numbers aren't settled, and are only for information. The charges that came out stable are +4, +3, +1, 0, −1, −3 and −4. With the Fermi level at the valence-band top, the formation energy came out at 5.78 eV at a charge of +4, 6.79 eV at +2 and 12.97 eV or less at −2. A bound isn't a run's energy, but that of the next charge with a weakly bound carrier added. Counted from the valence-band top, the runs put the level (+4/+3) at 0.27 eV, the level (+3/+1) at 0.73 eV, the level (+1/0) at 1.26 eV, the level (0/−1) at 1.40 eV and the level (−1/−3) at 1.53 eV.", "O₂ is taken as no richer than at 1000 K and 1 bar, and all else is at 0 K. With the Fermi level less than 0.26 eV below the conduction-band bottom its energy is below zero, so it would form until it had pushed the Fermi level back.", "The size correction reaches 2.8 eV, so the energy at a charge of −4 is less sure. Each charge's spin was chosen at a k-point that splits degenerate levels, and in PBEsol unless another came close there, so a higher one may be the true one. Only the nearest neighbours are listed, so longer bonds may be left out. HSE06 often makes so wide a gap too narrow, by a few tenths of an eV or, in the widest, by over 2 eV, so levels may lie further from one edge or both than is given, and one just inside the true gap may be missed. The edges' error also passes into the formation energies of charged states, and of those with a shallow or localised carrier."]}, "run_times": {"this_property": ["Our DFT code, r²SCAN single point (6 atoms, 128 k-points): 15 s on 4 vCPUs (AMD EPYC 7R43).", "Our DFT code, HSE06 single point (6 atoms, 64 k-points): 5 s on 16 vCPUs (AMD EPYC).", "Our DFT code, r²SCAN single point with band energies (6 atoms, 250 k-points, bands at 4 k-points): 7 s on 4 vCPUs (Intel Xeon Platinum 8488C).", "Our DFT code, r²SCAN DFPT Γ-point phonons, permittivity and Born charges with their ground state (6 atoms, 128 k-points, further k-points of its own for the field's response): 26 s on 4 vCPUs (Intel Xeon 6975P-C).", "pydefect, finite-size charge corrections, 77 runs: 2 to 5 s each on 4 vCPUs, summing to 3.8 min.", "Its runs, timed or not, include those on the perfect crystal, and any on an element, but not those behind its hull of competing phases."]}}